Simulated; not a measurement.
{"material": "amorphous Al₀.₉Y₀.₁O₁.₅ on monolayer MoS₂", "family": "amorphous insulators on monolayer channels", "design": {"channel": "MoS2", "host": "Al", "guest": "Y", "share": 0.1, "nitrogen": 0}, "what": "one periodic stack of amorphous Al₀.₉Y₀.₁O₁.₅ and monolayer MoS₂, with two interfaces", "formula": "Al47Mo12Y5H8O82S24", "method": "A stack is periodic, with one perfect trigonal prismatic sheet of 12 formula units between the two faces of a film of the insulator. The film was melted and quenched alone by the learned potential PET-MAD, with every mass set to 25 u, and four hydrogens on each face, which extra anions balance (two H₂O in an oxide). Restraints kept it within 21 Å, the anions apart, and each hydrogen on an anion near its face. That potential, with D3's dispersion, laid the sheet on the film and set the stack's height. Then r²SCAN+rVV10 relaxed its atoms for up to about eight steps at Γ, and r²SCAN at one other k-point lined up the sheet and the film's middle by the potentials at their atoms. The insulator's edges are medians over 6 cells of the glass alone, which PET-MAD quenched and r²SCAN relaxed. They are from PBE0 with 1/ε∞ of exact exchange, in one snapshot of PET-MAD's zero-point and 300 K vibrations. The sheet is cut from the 2H crystal, as r²SCAN+rVV10 relaxes that. Its edges are the free sheet's in HSE06, each moved as spin–orbit coupling moves r²SCAN's. The code is our DFT code, but for the crystal, the spin–orbit shifts and the glass's ε∞, which are VASP's.", "check_against_measurements": {"summary": "This method failed its check, against 20 barriers for holes by photoemission on MoS₂ and WS₂ of one or more layers. A change of insulator was 1.31 eV off (root mean square), where 0.5 was allowed and predicting no change gives 1.28. The values were 1.0 eV off, and the worst, one each of TiO₂ and ZnO, 2.5 eV. Three changes of channel on silica were 0.95 eV off, against 0.57. Six conduction edges by internal photoemission were from 0.4 eV too low to 1.4 eV too high. These figures are from before hydrogen was tethered to the anions in the melt. The channel's gap, which the barrier for electrons subtracts, is unchecked, as are the density, the permittivity and the bonds.", "properties": {}}, "caveats": ["The barriers rest on the dipoles of the film's faces, which the potential and the assumed amount of hydrogen set, and the standard errors leave that out. The potential feels no long-range field, and nothing keeps a film unpolarised. So a stack's barriers are for the film's middle, between faces whose own can differ by 2 eV. An insulator that is grown on a sheet may meet it quite differently, and its screening of the sheet's gap isn't included.", "A stack has a gap if r²SCAN gives it over 0.3 eV at its one k-point. The others are averaged in, and the mean is unsound if they are the majority.", "By our own rule, a cell is partly crystallised if its cations' strongest Bragg peak is over half a perfect crystal's. Glassy ones have 0.15 to 0.4 of it, and some lie between.", "The hybrid's gaps of these glasses can miss those of real films by about 2 eV either way. Silica's is 9.9 eV against a measured 8.9 (Afanas'ev and Stesmans, 2000).", "The quick quench leaves defects in some films, such as molecules of water, or silicon with under four anions."], "against_photoemission": "This very pair wasn't compared. In the check's Al₂O₃ on monolayer MoS₂, the insulator's conduction edge over the channel's valence edge is 0.31 eV above one group's measured value, and the barrier for holes is 0.61 eV below one group's measured value. In the check's Al₂O₃ on multilayer MoS₂, the barrier for holes is within 0.1 eV of the median of 2 series of measurements (whose values span 0.0 eV). This design may miss by another amount.", "this_stack": {"electron_barrier_ev": 2.515, "hole_barrier_ev": 2.447, "r2scan_gap_at_one_k_point_ev": 2.113}, "mean_of_all_stacks": {"electron_barrier_ev": 2.237, "hole_barrier_ev": 2.722, "percent_with_a_gap": 100.0}, "partly_crystallised": false, "strongest_bragg_peak_of_the_cations": 0.198, "closest_pair_across_without_hydrogen": {"atoms": "S–O", "angstrom": 2.81}, "hydrogens_on_no_anion": 0, "oxygens_with_two_or_more_hydrogens": 0, "quench_ps": 14.1, "structure_from_learned_potential": {"lattice_angstrom": [[11.0, 0.0, 0.0], [-5.5, 9.526, 0.0], [0.0, 0.0, 25.881]], "sites_fractional": [["Mo", 0.1621, 0.6547, 0.064], ["S", 0.8269, 0.3198, 0.0058], ["S", 0.8278, 0.3223, 0.1248], ["Mo", 0.3267, 0.9878, 0.065], ["S", 0.994, 0.6544, 0.0041], ["S", 0.9941, 0.6535, 0.1229], ["Mo", 0.1614, 0.1548, 0.0647], ["S", 0.8268, 0.8222, 0.0046], ["S", 0.8282, 0.8221, 0.1247], ["Mo", 0.328, 0.4881, 0.0648], ["S", 0.9941, 0.1544, 0.005], ["S", 0.9948, 0.1542, 0.125], ["Mo", 0.494, 0.8211, 0.065], ["S", 0.1616, 0.4874, 0.0046], ["S", 0.162, 0.4893, 0.1247], ["Mo", 0.4942, 0.322, 0.0651], ["S", 0.162, 0.9894, 0.0042], ["S", 0.1606, 0.9889, 0.1246], ["Mo", 0.6608, 0.6558, 0.065], ["S", 0.3282, 0.3216, 0.0048], ["S", 0.3273, 0.3218, 0.1249], ["Mo", 0.8274, 0.988, 0.0649], ["S", 0.4942, 0.6552, 0.0049], ["S", 0.4938, 0.6547, 0.125], ["Mo", 0.6601, 0.1534, 0.0653], ["S", 0.329, 0.8225, 0.0045], ["S", 0.3267, 0.8209, 0.1247], ["Mo", 0.8264, 0.4878, 0.0642], ["S", 0.4942, 0.1547, 0.0054], ["S", 0.4938, 0.1549, 0.1252], ["Mo", 0.9947, 0.8226, 0.0641], ["S", 0.6601, 0.4896, 0.0051], ["S", 0.6617, 0.4897, 0.1249], ["Mo", 0.9954, 0.3213, 0.0652], ["S", 0.6606, 0.9879, 0.0051], ["S", 0.6607, 0.9873, 0.1251], ["O", 0.7297, 0.0067, 0.6645], ["O", 0.0156, 0.0901, 0.5131], ["O", 0.5083, 0.1911, 0.6354], ["Al", 0.7127, 0.718, 0.4046], ["Al", 0.8978, 0.8556, 0.7667], ["Al", 0.1834, 0.181, 0.6603], ["O", 0.3827, 0.9027, 0.6713], ["O", 0.6624, 0.8431, 0.3777], ["O", 0.3437, 0.3813, 0.3491], ["O", 0.9404, 0.2685, 0.2652], ["O", 0.487, 0.5959, 0.634], ["O", 0.0651, 0.2543, 0.8157], ["Al", 0.2411, 0.6707, 0.4383], ["Al", 0.1054, 0.1304, 0.4528], ["Al", 0.1853, 0.5442, 0.7485], ["O", 0.2894, 0.459, 0.7451], ["O", 0.6838, 0.6909, 0.5571], ["Al", 0.2979, 0.681, 0.3245], ["Al", 0.0064, 0.1868, 0.5745], ["O", 0.1999, 0.3255, 0.4493], ["Al", 0.023, 0.1955, 0.3012], ["Y", 0.1187, 0.7417, 0.8114], ["Al", 0.7537, 0.4361, 0.4552], ["O", 0.1879, 0.7899, 0.8853], ["O", 0.278, 0.721, 0.7599], ["Al", 0.8476, 0.086, 0.4956], ["Al", 0.9784, 0.3432, 0.8267], ["Al", 0.764, 0.5963, 0.8101], ["O", 0.7902, 0.2789, 0.8177], ["O", 0.0502, 0.309, 0.3525], ["O", 0.4991, 0.7614, 0.7045], ["O", 0.5997, 0.4543, 0.8154], ["Al", 0.6111, 0.2056, 0.3657], ["Al", 0.9136, 0.3616, 0.6668], ["Al", 0.6091, 0.3472, 0.6758], ["Al", 0.4996, 0.3352, 0.7698], ["O", 0.6238, 0.4352, 0.6109], ["O", 0.1354, 0.0744, 0.3921], ["O", 0.9553, 0.2328, 0.637], ["O", 0.654, 0.264, 0.4313], ["O", 0.1686, 0.3517, 0.5637], ["O", 0.9091, 0.0231, 0.3274], ["Y", 0.9637, 0.4604, 0.3381], ["Al", 0.4814, 0.5338, 0.3188], ["O", 0.074, 0.0878, 0.6105], ["O", 0.6553, 0.3224, 0.9095], ["O", 0.293, 0.3604, 0.6486], ["O", 0.5827, 0.2497, 0.7402], ["Al", 0.7972, 0.3956, 0.8696], ["O", 0.6458, 0.5981, 0.3517], ["Al", 0.3179, 0.4906, 0.5963], ["O", 0.845, 0.2343, 0.7216], ["O", 0.3545, 0.1471, 0.2503], ["O", 0.8769, 0.5701, 0.848], ["O", 0.2236, 0.5632, 0.3813], ["O", 0.9067, 0.0875, 0.4304], ["O", 0.8287, 0.952, 0.7393], ["Al", 0.5223, 0.8756, 0.3914], ["O", 0.7314, 0.2232, 0.5916], ["Al", 0.0029, 0.9416, 0.3547], ["O", 0.9405, 0.7428, 0.4996], ["Al", 0.1827, 0.2785, 0.7689], ["Al", 0.7945, 0.024, 0.3775], ["Al", 0.7588, 0.6824, 0.5011], ["O", 0.0708, 0.5084, 0.7996], ["Al", 0.583, 0.1242, 0.4757], ["O", 0.325, 0.9663, 0.775], ["O", 0.176, 0.1917, 0.2824], ["O", 0.7817, 0.7682, 0.822], ["O", 0.6939, 0.5572, 0.4513], ["O", 0.5341, 0.8892, 0.5901], ["O", 0.7638, 0.4058, 0.5224], ["Al", 0.4359, 0.7837, 0.6428], ["O", 0.525, 0.4318, 0.711], ["Al", 0.4116, 0.4924, 0.6921], ["Al", 0.2118, 0.3913, 0.385], ["Al", 0.3772, 0.2556, 0.3037], ["Al", 0.7, 0.0452, 0.602], ["O", 0.1552, 0.7686, 0.4266], ["O", 0.7271, 0.3529, 0.3314], ["Al", 0.8791, 0.3619, 0.5536], ["Al", 0.0478, 0.7413, 0.2813], ["Al", 0.6137, 0.29, 0.5769], ["O", 0.5102, 0.1813, 0.5267], ["O", 0.8008, 0.4419, 0.6829], ["Y", 0.5485, 0.7803, 0.5176], ["O", 0.1555, 0.5506, 0.4859], ["O", 0.0537, 0.8135, 0.2221], ["Al", 0.2135, 0.438, 0.5034], ["Al", 0.4046, 0.889, 0.7408], ["Al", 0.6577, 0.9074, 0.7199], ["O", 0.8801, 0.5991, 0.2973], ["Al", 0.7032, 0.4967, 0.3129], ["O", 0.9063, 0.5275, 0.4165], ["O", 0.2795, 0.6336, 0.6202], ["O", 0.8656, 0.6787, 0.7522], ["O", 0.5325, 0.4242, 0.2829], ["O", 0.0827, 0.1736, 0.7152], ["O", 0.9011, 0.7938, 0.3961], ["O", 0.787, 0.7008, 0.6567], ["Al", 0.6967, 0.1893, 0.7611], ["O", 0.6648, 0.0282, 0.4858], ["O", 0.4103, 0.0037, 0.4574], ["O", 0.9754, 0.4704, 0.6039], ["O", 0.816, 0.0235, 0.5634], ["O", 0.4287, 0.7653, 0.4446], ["O", 0.4197, 0.6416, 0.301], ["Al", 0.6506, 0.6079, 0.6155], ["Al", 0.8831, 0.6344, 0.6847], ["O", 0.652, 0.0651, 0.3724], ["O", 0.9343, 0.2649, 0.5197], ["Al", 0.3391, 0.0433, 0.5136], ["O", 0.1377, 0.6467, 0.297], ["Al", 0.3517, 0.0275, 0.6396], ["Al", 0.9034, 0.1204, 0.6941], ["O", 0.3128, 0.2262, 0.7758], ["O", 0.3853, 0.5562, 0.5321], ["O", 0.4421, 0.1749, 0.3514], ["Al", 0.1129, 0.6075, 0.6387], ["O", 0.2542, 0.0749, 0.6834], ["O", 0.1991, 0.0464, 0.4861], ["O", 0.1053, 0.8823, 0.3248], ["O", 0.38, 0.8496, 0.3528], ["O", 0.0808, 0.4936, 0.6929], ["Y", 0.2765, 0.9757, 0.3868], ["O", 0.0728, 0.934, 0.7795], ["O", 0.7128, 0.7909, 0.4668], ["O", 0.0539, 0.7185, 0.6595], ["Y", 0.0496, 0.9312, 0.5544], ["Al", 0.2371, 0.0461, 0.7529], ["O", 0.9499, 0.3853, 0.8923], ["Al", 0.977, 0.7075, 0.435], ["O", 0.5925, 0.9991, 0.7573], ["O", 0.2708, 0.9754, 0.5766], ["H", 0.1794, 0.1367, 0.2533], ["H", 0.433, 0.1588, 0.2304], ["H", 0.9053, 0.2472, 0.2305], ["H", 0.9784, 0.7584, 0.1987], ["H", 0.583, 0.345, 0.9032], ["H", 0.949, 0.3375, 0.9236], ["H", 0.7766, 0.8073, 0.8545], ["H", 0.1402, 0.7407, 0.9161]]}, "structure_after_r2scan": {"lattice_angstrom": [[11.0, 0.0, 0.0], [-5.5, 9.526, 0.0], [0.0, 0.0, 25.881]], "sites_fractional": [["Mo", 0.1473, 0.634, 0.0697], ["S", 0.8137, 0.2999, 0.01], ["S", 0.8138, 0.301, 0.1305], ["Mo", 0.3142, 0.9682, 0.0699], ["S", 0.9806, 0.634, 0.009], ["S", 0.9801, 0.6323, 0.1291], ["Mo", 0.1481, 0.1349, 0.0695], ["S", 0.8138, 0.8011, 0.0099], ["S", 0.8152, 0.8013, 0.1305], ["Mo", 0.3144, 0.4677, 0.07], ["S", 0.9802, 0.1343, 0.0097], ["S", 0.9818, 0.1345, 0.1305], ["Mo", 0.4808, 0.801, 0.0703], ["S", 0.1474, 0.4672, 0.0096], ["S", 0.1479, 0.4681, 0.1304], ["Mo", 0.4809, 0.3012, 0.0702], ["S", 0.1481, 0.968, 0.0091], ["S", 0.1485, 0.9696, 0.1295], ["Mo", 0.6474, 0.6346, 0.0706], ["S", 0.3151, 0.3017, 0.0095], ["S", 0.314, 0.301, 0.1304], ["Mo", 0.8142, 0.9678, 0.0703], ["S", 0.4813, 0.6347, 0.01], ["S", 0.4803, 0.6341, 0.1308], ["Mo", 0.6471, 0.1337, 0.0701], ["S", 0.3148, 0.8014, 0.0099], ["S", 0.3131, 0.8008, 0.1304], ["Mo", 0.8135, 0.4672, 0.0695], ["S", 0.4809, 0.1345, 0.0097], ["S", 0.4808, 0.1342, 0.1304], ["Mo", 0.9816, 0.8013, 0.0696], ["S", 0.6468, 0.4691, 0.0101], ["S", 0.6479, 0.4676, 0.1307], ["Mo", 0.981, 0.301, 0.0703], ["S", 0.6475, 0.9673, 0.0099], ["S", 0.6474, 0.9676, 0.1307], ["O", 0.7327, 0.0127, 0.663], ["O", 0.0179, 0.0942, 0.5111], ["O", 0.5111, 0.1946, 0.6337], ["Al", 0.7154, 0.7254, 0.4032], ["Al", 0.9012, 0.8555, 0.7638], ["Al", 0.1839, 0.1817, 0.6583], ["O", 0.3826, 0.9062, 0.6695], ["O", 0.6646, 0.8507, 0.377], ["O", 0.3465, 0.3879, 0.3479], ["O", 0.9389, 0.2814, 0.2668], ["O", 0.4885, 0.598, 0.6339], ["O", 0.0705, 0.2569, 0.8151], ["Al", 0.2435, 0.6768, 0.437], ["Al", 0.1075, 0.1371, 0.4508], ["Al", 0.1884, 0.5469, 0.7469], ["O", 0.2911, 0.46, 0.7429], ["O", 0.6902, 0.6976, 0.5571], ["Al", 0.3008, 0.6881, 0.3231], ["Al", 0.0083, 0.191, 0.5726], ["O", 0.2031, 0.332, 0.4478], ["Al", 0.0244, 0.2048, 0.2996], ["Y", 0.1225, 0.7421, 0.8114], ["Al", 0.7568, 0.4425, 0.4535], ["O", 0.1981, 0.784, 0.883], ["O", 0.2798, 0.7235, 0.7588], ["Al", 0.8493, 0.09, 0.4935], ["Al", 0.9826, 0.3446, 0.8263], ["Al", 0.7694, 0.5963, 0.8087], ["O", 0.7942, 0.2829, 0.8175], ["O", 0.0532, 0.3156, 0.352], ["O", 0.5001, 0.7719, 0.7032], ["O", 0.6052, 0.4533, 0.8143], ["Al", 0.6135, 0.2126, 0.3641], ["Al", 0.9183, 0.3656, 0.6655], ["Al", 0.6128, 0.3491, 0.6746], ["Al", 0.5032, 0.3349, 0.7687], ["O", 0.6267, 0.4397, 0.6096], ["O", 0.1386, 0.0821, 0.3902], ["O", 0.9582, 0.2366, 0.6354], ["O", 0.6559, 0.271, 0.4296], ["O", 0.1713, 0.3558, 0.5619], ["O", 0.912, 0.0312, 0.3254], ["Y", 0.9652, 0.465, 0.3358], ["Al", 0.4831, 0.5403, 0.3169], ["O", 0.0735, 0.089, 0.6085], ["O", 0.6655, 0.3292, 0.9128], ["O", 0.2953, 0.3603, 0.646], ["O", 0.5881, 0.2519, 0.7384], ["Al", 0.8022, 0.3988, 0.8702], ["O", 0.6475, 0.6054, 0.3502], ["Al", 0.3209, 0.4943, 0.5948], ["O", 0.8512, 0.2391, 0.7208], ["O", 0.3523, 0.1522, 0.2488], ["O", 0.8824, 0.5728, 0.8477], ["O", 0.2277, 0.5706, 0.3801], ["O", 0.9098, 0.0927, 0.4283], ["O", 0.8334, 0.9541, 0.7366], ["Al", 0.5252, 0.8843, 0.3914], ["O", 0.7337, 0.2275, 0.5893], ["Al", 0.0054, 0.9495, 0.3532], ["O", 0.9428, 0.7482, 0.4977], ["Al", 0.1856, 0.2795, 0.7676], ["Al", 0.7966, 0.0312, 0.3756], ["Al", 0.7606, 0.6862, 0.5003], ["O", 0.0745, 0.509, 0.7984], ["Al", 0.5872, 0.1316, 0.4741], ["O", 0.3322, 0.9713, 0.7728], ["O", 0.1788, 0.206, 0.2792], ["O", 0.7834, 0.7673, 0.8183], ["O", 0.6964, 0.563, 0.4496], ["O", 0.5366, 0.8946, 0.5885], ["O", 0.7672, 0.4117, 0.5205], ["Al", 0.4374, 0.7893, 0.6411], ["O", 0.5267, 0.4307, 0.7098], ["Al", 0.4119, 0.4881, 0.6903], ["Al", 0.2151, 0.3986, 0.3838], ["Al", 0.3788, 0.2625, 0.3022], ["Al", 0.7026, 0.0504, 0.6005], ["O", 0.1582, 0.7752, 0.4251], ["O", 0.7292, 0.3595, 0.3297], ["Al", 0.8819, 0.3669, 0.5516], ["Al", 0.0488, 0.7469, 0.2809], ["Al", 0.6162, 0.2948, 0.5754], ["O", 0.5133, 0.1886, 0.5247], ["O", 0.8043, 0.4439, 0.6807], ["Y", 0.5514, 0.7857, 0.5165], ["O", 0.1605, 0.5577, 0.4851], ["O", 0.0467, 0.8143, 0.2213], ["Al", 0.218, 0.4443, 0.5021], ["Al", 0.4094, 0.8905, 0.7391], ["Al", 0.6624, 0.9123, 0.7183], ["O", 0.8811, 0.6052, 0.2962], ["Al", 0.7045, 0.5028, 0.3117], ["O", 0.9091, 0.5339, 0.4147], ["O", 0.2826, 0.6383, 0.618], ["O", 0.8749, 0.6788, 0.7514], ["O", 0.5342, 0.4306, 0.2814], ["O", 0.0856, 0.1769, 0.7135], ["O", 0.904, 0.8012, 0.3945], ["O", 0.7835, 0.7005, 0.6593], ["Al", 0.7026, 0.1933, 0.7608], ["O", 0.6667, 0.0328, 0.4827], ["O", 0.4147, 0.0115, 0.4552], ["O", 0.9792, 0.4733, 0.602], ["O", 0.8169, 0.0285, 0.5611], ["O", 0.4309, 0.7712, 0.4439], ["O", 0.4188, 0.6453, 0.2981], ["Al", 0.653, 0.6122, 0.6153], ["Al", 0.8858, 0.636, 0.6834], ["O", 0.6548, 0.0729, 0.3707], ["O", 0.9356, 0.2691, 0.5174], ["Al", 0.3432, 0.0508, 0.5114], ["O", 0.1398, 0.6539, 0.296], ["Al", 0.3541, 0.0317, 0.6376], ["Al", 0.907, 0.1239, 0.6924], ["O", 0.3156, 0.227, 0.7741], ["O", 0.3902, 0.5603, 0.531], ["O", 0.4443, 0.1808, 0.3492], ["Al", 0.1158, 0.6119, 0.6363], ["O", 0.2557, 0.0773, 0.6814], ["O", 0.2029, 0.0529, 0.4837], ["O", 0.1076, 0.8899, 0.3233], ["O", 0.3835, 0.8562, 0.3519], ["O", 0.0851, 0.4999, 0.691], ["Y", 0.2786, 0.9827, 0.3853], ["O", 0.0762, 0.9357, 0.7775], ["O", 0.715, 0.7953, 0.466], ["O", 0.0537, 0.7216, 0.6554], ["Y", 0.0538, 0.9364, 0.5515], ["Al", 0.2406, 0.0469, 0.751], ["O", 0.9475, 0.376, 0.892], ["Al", 0.9797, 0.7138, 0.433], ["O", 0.5985, 0.0037, 0.7568], ["O", 0.2745, 0.9814, 0.5742], ["H", 0.1787, 0.1461, 0.2514], ["H", 0.4238, 0.1332, 0.2373], ["H", 0.8975, 0.2628, 0.233], ["H", 0.9599, 0.7624, 0.2029], ["H", 0.5889, 0.345, 0.9062], ["H", 0.9995, 0.3981, 0.9239], ["H", 0.7615, 0.8047, 0.848], ["H", 0.2382, 0.8165, 0.9165]]}, "definitions": "The barrier for holes is the channel's valence edge less the insulator's, and that for electrons is the insulator's conduction edge less the channel's. By our own rule, the glass's valence edge passes over one filled level for every 20 anions, which in oxides usually puts it 0.2 to 0.7 eV under the highest, and with nitrogen can put it further. Its conduction edge passes over up to as many empty levels that are spread over fewer than ten atoms.", "run_times": ["r²SCAN and HSE06 on the channel in our DFT code, 2 runs (3 to 12 atoms): 8 to 30 s each on 16 vCPUs (AMD EPYC, Intel Xeon).", "melt, quench and vibrations of the glass with PET-MAD, 6 runs (120 atoms): 1,290 to 1,602 s each on 4 vCPUs (Intel Xeon).", "r²SCAN relaxation of the glass in our DFT code, 6 runs (120 atoms): 128 to 296 s each on 16 vCPUs (AMD EPYC, Intel Xeon).", "levels of the glass in our DFT code, once with HSE06 and twice with dielectric-dependent PBE0, 6 runs (120 atoms): 147 to 430 s each on 16 vCPUs (AMD EPYC, Intel Xeon).", "melt and quench of the film with PET-MAD, 16 runs (142 atoms): 984 to 2,576 s each on 4 vCPUs (AMD EPYC, Intel Xeon).", "relaxation of the sheet on the film with PET-MAD and D3, 16 runs (178 atoms): 460 to 798 s each on 4 vCPUs (AMD EPYC, Intel Xeon).", "r²SCAN+rVV10 relaxation of the stack in our DFT code, 16 runs (178 atoms): 43 to 178 s each on 16 vCPUs (AMD EPYC, Intel Xeon)."]}